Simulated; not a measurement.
{"formula": "SrV2F12", "space_group": "P-4m2", "property": "spin–orbit splittings at the band edges", "method": {"name": "r²SCAN with spin–orbit coupling", "program": "dft", "known_error": "In our tests on 11 semiconductors with no atom heavier than tellurium, r²SCAN's split-off energies were typically 5% under the measured ones (in Carrier and Wei, arXiv:cond-mat/0403409), while its gaps are usually too narrow, and its spin splittings have had only one test against measurement (Sakano et al., arXiv:1205.3005)."}, "notes": ["The bands, and so the gap, were made self-consistent with spin–orbit coupling, with no atom moved.", "The remaining notes are on the crystal's structure and ground state.", "The gap of a halide in r²SCAN+rVV10 is typically 25 to 35% too narrow, by our tests."], "caution": "The crystal's structure or ground state is in some doubt; see the notes after the results.", "values": {"r²SCAN_gap_without_the_coupling_eV": 3.31, "r²SCAN_gap_with_the_coupling_eV": 3.3, "valence_top_at": "M", "conduction_bottom_at": "Z", "valence_spin_splitting_meV": 0, "valence_spin_splitting_coefficient_α_eV_Å": "under 0.05", "conduction_spin_splitting_meV": 0, "conduction_spin_splitting_coefficient_α_eV_Å": "under 0.05"}, "structure": {"cell": {"a": 5.224, "c": 8.033}, "sites": [["Sr", "1a", 0, 0, 0], ["V", "2g", 0, 0.5, 0.2717], ["F", "2g", 0, 0.5, 0.033], ["F", "2g", 0, 0.5, 0.4843], ["F", "8l", 0.2343, 0.2582, 0.2469]], "relaxed_in": "r²SCAN+rVV10", "starting_structure": "a calculated one, made by putting other elements into a structure from the Materials Project or the Crystallography Open Database and relaxing it with the learned potential PET-OMat"}, "ground_state": {"method": "r²SCAN+rVV10", "program": "dft", "energy_above_hull_meV_per_atom": 55, "magnetic_order": "none"}, "notes_on_the_results": {"notes": ["Without the coupling, neither edge is a threefold level that lies clear of the other bands, so no split-off energy is given.", "Spins at the valence edge: the band's two branches lie within 1 meV of each other. Near M they have no splitting that is linear in k, or one with a coefficient under 0.05 eV Å.", "Spins at the conduction edge: the band's two branches lie within 1 meV of each other. Near Z they have no splitting that is linear in k, or one with a coefficient under 0.05 eV Å.", "The remaining notes are on the crystal's structure and ground state.", "The crystal lies 55 meV per atom above another structure of this formula, one built by analogy with a form of MgCr₂F₁₂, in space group P-1."]}, "run_times": {"this_property": ["r²SCAN single point, 2 runs (15 atoms): 8 s (36 k-points) and 22 s (245 k-points) on 4 vCPUs (AMD EPYC).", "r²SCAN single point with band energies, 2 runs (15 atoms, 36 k-points): 9 s (bands at 9 k-points) and 13 s (bands at 41 k-points) on 4 vCPUs (AMD EPYC).", "r²SCAN+SOC single point with band energies (15 atoms, 36 k-points, with a search for the band edges over many further k-points): 30 s on 16 vCPUs (AMD EPYC).", "Together these used 11 vCPU-minutes."]}}